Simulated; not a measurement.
{"material": "NiB on AlN(0001)", "family": "contacts to nitride semiconductors", "design": {"semiconductor": "AlN", "face": "(0001)", "contact": "NiB"}, "name": "NiB on AlN(0001)", "semiconductor": "AlN", "semiconductor_face": "(0001)", "contact": "NiB", "contact_structure": "relaxed from COD 9008947", "contact_space_group": "Cmcm", "spin": "none, so any magnetic order is left out", "terminating_element": null, "segregated_element": null, "method": "Periodic cells of alternating semiconductor and contact, each with two interfaces and its own orientation of the contact, which takes the strain. The learned potential PET-MAD chose each cell's endings and arrangement. Our DFT code then relaxed all but the semiconductor's middle in r²SCAN (PAW, 480 eV). A barrier joins r²SCAN's Fermi level to the bulk's HSE06 band edges through the electrostatic potential in that middle, with spin–orbit coupling in the valence edge. It is the named face's, and the interface energy is the mean of that face's and the opposite one's. The interface energy is against the bulk semiconductor and the strained contact, whose strain energy is the learned potential's, at the chemical potentials given, which are in the middle of any range that is left free, and against the pure element for any added atoms. That with no reservoir has each cell at the potentials that favour it least, of those that the two crystals allow. A relaxation has settled once its forces are under 0.12 eV/Å and the next step promises under 0.03 eV, or once they are under 0.35 eV/Å and two steps have gained under 0.03 eV.", "check_against_measurements": {"summary": "This method failed its comparison with measurements on such contacts. Against published electron barriers of 13 contacts on GaN and AlN, it was 1.16 eV off (root mean square), though studies of n-type and p-type layers differ by more than that among themselves. Within one study, the difference between two contacts was 1.00 eV off, which is worse than the 0.42 eV of predicting none. AlGaN₂, BN, most compounds and interface energies are unchecked. That comparison came before the search was made to favour stoichiometric faces, and a rerun of most of its cases was still worse than predicting none. The calculated gaps of GaN and AlN are 3.15 and 5.61 eV, against a measured 3.43 (Liu et al., MRS Proceedings) and 6.02 (Physical Review B 82, 075208, 2010). So these values are this method's, and aren't known to be a real contact's.", "properties": {}}, "notes": ["on this polar face the barrier is rough, as the potential's slope in the semiconductor's middle is followed in a straight line to the face", "every interface is clean and at 0 K; the search lets the outer 3 to 4 Å of each crystal mix, which for a reactive metal can take up most or all of the contact, as that may be only 11 Å thick", "the search is short and can miss the lowest arrangement, and the barriers have no image lowering or band bending", "the k-mesh is shifted to leave out the zone's centre, so states at a band's very edge aren't sampled; a negative barrier means that the Fermi level lies in the band, and its size is rough", "VASP supplied the band edges' small steps from the k-mesh to the true extrema, and the spin–orbit shift", "in choosing the cells, any more or less N than a stoichiometric face has was priced at whichever end of the semiconductor's range of chemical potentials favours it least", "the search could add or remove outer atoms, so the element that meets the contact needn't be the one that usually ends this face"], "electron_barrier_eV": 3.15, "hole_barrier_eV": 2.46, "hse06_band_gap_eV": 5.61, "interface_energy_J_per_m2": 1.93, "interface_energy_with_no_reservoir_J_per_m2": 2.02, "values_are": "means over the cells", "cells_without_a_result": 0, "barrier_standard_error_eV": 0.19, "barrier_standard_error_is": "from the 0.27 eV by which such a contact's cells usually scatter", "chemical_potentials_against_the_elements_eV": {"Al": -1.63, "N": -1.63, "Ni": -0.25, "B": -0.25}, "cells": [{"contact_face": "(021)", "contact_strains_percent": [1.1, -3.7], "area_angstrom2": 66.8, "formula": "Al72B56N72Ni60", "electron_barrier_eV": 3.16, "hole_barrier_eV": 2.45, "interface_energy_J_per_m2": 1.72, "rough_electron_barrier_at_the_opposite_face_eV": 1.93, "k_mesh": [4, 4, 1], "largest_force_eV_per_angstrom": 0.108, "relaxation_settled": true, "thickest_mixed_layer_angstrom": 0.0, "contact_atoms": 116, "contact_atoms_over_3.6_angstrom_from_the_semiconductors": 79, "structure_from_the_learned_potential": {"lattice_angstrom": [[-6.212, 0.0, 0.0], [3.106, -10.759, 0.0], [0.252, 2.714, 36.777]], "species": ["Ni", "Ni", "Ni", "Ni", "Ni", "B", "B", "B", "B", "B", "B", "B", "B", "B", "B", "Ni", "Ni", "Ni", "Ni", "Ni", "Ni", "Ni", "Ni", "Ni", "Ni", "B", "B", "B", "B", "B", "B", "N", "N", "N", "N", "N", "N", "N", "N", "Al", "Al", "Al", "Al", "Al", "Al", "Al", "Al", "N", "N", "N", "N", "N", "N", "N", "N", "Al", "Al", "Al", "Al", "Al", "Al", "Al", "Al", "N", "N", "N", "N", "N", "N", "N", "N", "Al", "Al", "Al", "Al", "Al", "Al", "Al", "Al", "N", "N", "N", "N", "N", "N", "N", "N", "Al", "Al", "Al", "Al", "Al", "Al", "Al", "Al", "N", "N", "N", "N", "N", "N", "N", "N", "Al", "Al", "Al", "Al", "Al", "Al", "Al", "Al", "N", "N", "N", "N", "N", "N", "N", "N", "Al", "Al", "Al", "Al", "Al", "Al", "Al", "Al", "N", "N", "N", "N", "N", "N", "N", "N", "Al", "Al", "Al", "Al", "Al", "Al", "Al", "Al", "N", "N", "N", "N", "N", "N", "N", "N", "Al", "Al", "Al", "Al", "Al", "Al", "Al", "Al", "N", "N", "N", "N", "N", "N", "N", "N", "Al", "Al", "Al", "Al", "Al", "Al", "Al", "Al", "Ni", "Ni", "Ni", "Ni", "Ni", "Ni", "Ni", "Ni", "Ni", "Ni", "B", "B", "B", "B", "B", "B", "B", "B", "B", "B", "Ni", "Ni", "Ni", "Ni", "Ni", "Ni", "Ni", "Ni", "Ni", "Ni", "B", "B", "B", "B", "B", "B", "B", "B", "B", "B", "Ni", "Ni", "Ni", "Ni", "Ni", "Ni", "Ni", "Ni", "Ni", "Ni", "B", "B", "B", "B", "B", "B", "B", "B", "B", "B", "Ni", "Ni", "Ni", "Ni", "Ni", "Ni", "Ni", "Ni", "Ni", "Ni", "B", "B", "B", "B", "B", "B", "B", "B", "B", "B", "Ni", "Ni", "Ni", "Ni", "Ni"], "cartesian_positions_angstrom": [[-1.464, -7.843, -15.067], [0.328, -9.943, -15.047], [-3.366, -5.663, -15.019], [0.94, -3.5, -14.976], [-0.925, -1.356, -14.979], [-3.392, -7.671, -14.279], [-1.602, -9.86, -14.254], [0.903, -5.476, -14.132], [-2.794, -1.278, -14.127], [-0.953, -3.455, -13.926], [-0.221, -6.774, -13.589], [1.501, -8.719, -13.618], [-5.985, -0.229, -13.566], [-4.075, -2.402, -13.499], [-2.154, -4.614, -13.236], [-4.088, -4.308, -12.971], [-2.07, -6.693, -12.969], [0.227, -2.135, -12.921], [1.44, -10.697, -12.923], [-0.389, -8.791, -12.874], [1.71, -6.802, -12.869], [-4.132, -0.492, -12.812], [-2.875, -9.051, -12.798], [-0.279, -4.995, -12.498], [-2.274, -2.559, -12.483], [-4.415, -2.644, -11.751], [-6.155, -0.152, -11.762], [1.375, -8.633, -11.764], [-3.09, -5.508, -11.734], [-1.643, -8.054, -11.543], [0.124, -10.379, -11.51], [-0.013, -5.365, -10.35], [-1.585, -2.678, -10.326], [-4.611, -2.676, -10.302], [1.526, -8.169, -10.316], [-6.173, -0.056, -10.279], [-3.099, -5.398, -10.283], [-1.58, -8.045, -10.124], [0.015, -10.681, -10.112], [-0.04, -3.593, -9.792], [1.498, -6.27, -9.774], [-3.055, -3.582, -9.689], [-1.534, -0.968, -9.671], [-1.508, -6.202, -9.662], [-3.136, -9.008, -9.635], [-4.633, -0.913, -9.626], [-0.011, -8.912, -9.521], [1.551, -6.298, -7.86], [0.009, -3.578, -7.851], [-3.11, -3.597, -7.806], [-1.546, -0.895, -7.788], [-1.555, -6.268, -7.786], [-3.116, -8.98, -7.776], [-4.653, -0.9, -7.773], [-0.007, -8.95, -7.699], [0.01, -5.367, -7.206], [-1.544, -2.704, -7.192], [-3.119, -5.385, -7.187], [-4.664, -2.708, -7.178], [-3.095, -0.01, -7.141], [-0.002, -0.012, -7.142], [-1.573, -8.05, -7.138], [1.558, -8.052, -7.138], [-1.561, -8.065, -5.268], [-3.112, -5.382, -5.298], [-4.66, -2.695, -5.292], [1.557, -8.063, -5.27], [0.005, -5.378, -5.307], [-1.551, -2.696, -5.298], [-3.104, -0.005, -5.27], [0.001, -0.003, -5.272], [-3.107, -8.967, -4.66], [1.551, -6.269, -4.668], [-0.0, -3.589, -4.677], [-0.002, -8.965, -4.668], [-1.553, -6.268, -4.676], [-3.106, -3.589, -4.679], [-4.658, -0.904, -4.667], [-1.552, -0.906, -4.668], [-3.106, -8.966, -2.781], [1.553, -6.276, -2.781], [0.0, -3.586, -2.781], [0.0, -8.966, -2.781], [-1.553, -6.276, -2.781], [-3.106, -3.586, -2.781], [-4.659, -0.897, -2.781], [-1.553, -0.897, -2.781], [-1.553, -8.069, -2.193], [-3.106, -5.38, -2.193], [-4.659, -2.69, -2.193], [1.553, -8.069, -2.193], [0.0, -5.38, -2.193], [-1.553, -2.69, -2.193], [-3.106, 0.0, -2.193], [0.0, 0.0, -2.193], [-1.553, -8.069, -0.294], [-3.106, -5.38, -0.294], [-4.659, -2.69, -0.294], [1.553, -8.069, -0.294], [0.0, -5.38, -0.294], [-1.553, -2.69, -0.294], [-3.106, 0.0, -0.294], [0.0, 0.0, -0.294], [-3.106, -8.966, 0.294], [1.553, -6.276, 0.294], [0.0, -3.586, 0.294], [0.0, -8.966, 0.294], [-1.553, -6.276, 0.294], [-3.106, -3.586, 0.294], [-4.659, -0.897, 0.294], [-1.553, -0.897, 0.294], [-3.106, -8.966, 2.193], [1.553, -6.276, 2.193], [0.0, -3.586, 2.193], [0.0, -8.966, 2.193], [-1.553, -6.276, 2.193], [-3.106, -3.586, 2.193], [-4.659, -0.897, 2.193], [-1.553, -0.897, 2.193], [-1.553, -8.069, 2.781], [-3.106, -5.38, 2.781], [-4.659, -2.69, 2.781], [1.553, -8.069, 2.781], [0.0, -5.38, 2.781], [-1.553, -2.69, 2.781], [-3.106, 0.0, 2.781], [0.0, 0.0, 2.781], [-1.55, -8.071, 4.691], [-3.106, -5.381, 4.688], [-4.66, -2.69, 4.687], [1.555, -8.069, 4.685], [0.0, -5.381, 4.682], [-1.553, -2.69, 4.681], [-3.104, 0.001, 4.687], [0.001, 0.002, 4.688], [-3.106, -8.964, 5.267], [1.55, -6.277, 5.266], [-0.004, -3.589, 5.262], [0.006, -8.966, 5.268], [-1.55, -6.275, 5.266], [-3.104, -3.586, 5.263], [-4.657, -0.895, 5.263], [-1.552, -0.9, 5.264], [-0.009, -3.592, 7.169], [-3.104, -3.586, 7.17], [-4.654, -0.893, 7.175], [-1.548, -0.901, 7.175], [1.546, -6.278, 7.179], [-1.548, -6.274, 7.177], [-3.106, -8.96, 7.185], [0.015, -8.965, 7.184], [-4.667, -2.697, 7.722], [-3.11, -5.381, 7.733], [-3.104, -10.759, 7.736], [-1.542, -8.068, 7.738], [0.011, -10.761, 7.75], [-1.553, -2.692, 7.761], [1.559, -8.06, 7.764], [0.0, -5.375, 7.763], [-4.686, -2.704, 9.627], [-3.121, -5.391, 9.636], [-1.536, -8.073, 9.651], [-3.1, -10.756, 9.667], [0.01, -10.76, 9.671], [-1.567, -2.687, 9.691], [-0.003, -5.37, 9.705], [1.574, -8.054, 9.73], [-4.654, -0.919, 10.218], [-3.15, -3.602, 10.245], [-3.058, -8.96, 10.252], [-1.58, -6.284, 10.26], [0.003, -8.978, 10.292], [-1.545, -0.901, 10.321], [-0.007, -3.573, 10.339], [1.57, -6.238, 10.339], [1.6, -8.25, 12.308], [-2.733, -10.411, 12.386], [-0.249, -6.074, 12.41], [-3.973, -1.761, 12.482], [-2.105, -3.902, 12.484], [-4.572, -4.344, 12.603], [-0.249, -2.18, 12.625], [-2.701, -6.512, 12.612], [-0.854, -8.675, 12.63], [-2.11, -0.053, 12.641], [-2.744, -8.461, 13.042], [1.632, -6.293, 13.047], [-0.223, -4.109, 13.122], [-0.877, -10.587, 13.153], [-2.102, -1.959, 13.188], [2.211, -9.604, 13.747], [0.372, -7.474, 13.741], [-1.486, -5.316, 13.78], [-5.24, -1.004, 13.806], [-3.361, -3.163, 13.814], [-5.256, -3.018, 14.672], [-3.383, -5.177, 14.661], [-1.521, -7.333, 14.664], [-0.917, -0.865, 14.69], [0.325, -9.484, 14.68], [-3.998, -7.7, 14.759], [0.359, -5.55, 14.794], [-2.154, -9.846, 14.812], [-1.514, -3.395, 14.845], [-3.391, -1.244, 14.858], [2.154, -9.704, 15.596], [0.31, -7.567, 15.583], [-5.303, -1.1, 15.627], [-1.552, -5.421, 15.601], [-3.429, -3.264, 15.626], [-2.215, -0.118, 16.169], [-0.972, -8.733, 16.147], [-0.351, -2.272, 16.166], [-2.829, -6.588, 16.131], [-4.696, -4.432, 16.142], [-2.898, -8.602, 16.935], [1.464, -6.461, 16.921], [-4.141, 0.009, 16.964], [-0.401, -4.303, 16.944], [-2.271, -2.143, 16.969], [-4.743, -2.518, 17.156], [-0.399, -0.364, 17.162], [-2.872, -4.675, 17.136], [0.845, -8.982, 17.147], [-1.007, -6.837, 17.13], [-2.325, -0.25, 17.971], [-1.088, -8.868, 17.948], [-0.456, -2.39, 17.962], [-2.938, -6.718, 17.929], [-4.797, -4.555, 17.936], [-3.578, -1.407, 18.498], [-2.342, -10.025, 18.493], [-1.713, -3.548, 18.472], [2.009, -7.878, 18.464], [0.159, -5.716, 18.448], [1.94, -9.909, 19.303], [0.08, -7.765, 19.269], [-5.512, -1.281, 19.302], [-1.767, -5.587, 19.239], [-3.64, -3.427, 19.269], [0.1, -3.792, 19.465], [-1.766, -1.661, 19.528], [-4.238, -5.974, 19.435], [-0.527, -10.294, 19.51], [-2.4, -8.133, 19.466], [-3.688, -1.531, 20.305], [-2.471, -10.164, 20.297], [-1.806, -3.672, 20.267], [1.889, -8.012, 20.264], [0.052, -5.848, 20.223], [-4.966, -2.68, 20.824], [-0.626, -0.571, 20.909], [-3.061, -4.848, 20.742], [0.634, -9.186, 20.835], [-1.234, -7.02, 20.753], [-2.5, -0.459, 21.723], [-1.284, -9.044, 21.59], [-0.665, -2.576, 21.711], [-3.168, -6.871, 21.582], [1.224, -4.703, 21.534]]}, "structure_relaxed_in_r2scan": {"lattice_angstrom": [[-6.212, 0.0, 0.0], [3.106, -10.759, 0.0], [0.274, 2.704, 36.738]], "species": ["Ni", "Ni", "Ni", "Ni", "Ni", "B", "B", "B", "B", "B", "B", "B", "B", "B", "B", "Ni", "Ni", "Ni", "Ni", "Ni", "Ni", "Ni", "Ni", "Ni", "Ni", "B", "B", "B", "B", "B", "B", "N", "N", "N", "N", "N", "N", "N", "N", "Al", "Al", "Al", "Al", "Al", "Al", "Al", "Al", "N", "N", "N", "N", "N", "N", "N", "N", "Al", "Al", "Al", "Al", "Al", "Al", "Al", "Al", "N", "N", "N", "N", "N", "N", "N", "N", "Al", "Al", "Al", "Al", "Al", "Al", "Al", "Al", "N", "N", "N", "N", "N", "N", "N", "N", "Al", "Al", "Al", "Al", "Al", "Al", "Al", "Al", "N", "N", "N", "N", "N", "N", "N", "N", "Al", "Al", "Al", "Al", "Al", "Al", "Al", "Al", "N", "N", "N", "N", "N", "N", "N", "N", "Al", "Al", "Al", "Al", "Al", "Al", "Al", "Al", "N", "N", "N", "N", "N", "N", "N", "N", "Al", "Al", "Al", "Al", "Al", "Al", "Al", "Al", "N", "N", "N", "N", "N", "N", "N", "N", "Al", "Al", "Al", "Al", "Al", "Al", "Al", "Al", "N", "N", "N", "N", "N", "N", "N", "N", "Al", "Al", "Al", "Al", "Al", "Al", "Al", "Al", "Ni", "Ni", "Ni", "Ni", "Ni", "Ni", "Ni", "Ni", "Ni", "Ni", "B", "B", "B", "B", "B", "B", "B", "B", "B", "B", "Ni", "Ni", "Ni", "Ni", "Ni", "Ni", "Ni", "Ni", "Ni", "Ni", "B", "B", "B", "B", "B", "B", "B", "B", "B", "B", "Ni", "Ni", "Ni", "Ni", "Ni", "Ni", "Ni", "Ni", "Ni", "Ni", "B", "B", "B", "B", "B", "B", "B", "B", "B", "B", "Ni", "Ni", "Ni", "Ni", "Ni", "Ni", "Ni", "Ni", "Ni", "Ni", "B", "B", "B", "B", "B", "B", "B", "B", "B", "B", "Ni", "Ni", "Ni", "Ni", "Ni"], "cartesian_positions_angstrom": [[-1.45, -7.839, -15.029], [0.348, -9.931, -14.99], [-3.351, -5.671, -14.978], [0.954, -3.495, -14.948], [-0.904, -1.34, -14.957], [-3.388, -7.678, -14.238], [-1.586, -9.863, -14.214], [0.898, -5.46, -14.109], [-2.771, -1.28, -14.094], [-0.939, -3.475, -13.885], [-0.213, -6.776, -13.553], [1.491, -8.704, -13.57], [-5.955, -0.224, -13.566], [-4.065, -2.4, -13.523], [-2.146, -4.63, -13.198], [-4.104, -4.289, -12.938], [-2.068, -6.709, -12.935], [0.23, -2.139, -12.903], [1.468, -10.762, -12.884], [-0.411, -8.818, -12.832], [1.732, -6.749, -12.841], [-4.128, -0.528, -12.746], [-2.893, -9.057, -12.744], [-0.25, -5.047, -12.455], [-2.305, -2.552, -12.429], [-4.409, -2.626, -11.736], [-6.147, -0.144, -11.734], [1.362, -8.626, -11.733], [-3.087, -5.476, -11.739], [-1.639, -8.07, -11.533], [0.14, -10.375, -11.492], [-0.026, -5.346, -10.287], [-1.598, -2.675, -10.281], [-4.613, -2.672, -10.275], [1.526, -8.154, -10.284], [-6.168, -0.061, -10.243], [-3.103, -5.39, -10.268], [-1.578, -8.038, -10.107], [0.023, -10.679, -10.084], [-0.045, -3.578, -9.783], [1.495, -6.263, -9.788], [-3.066, -3.584, -9.684], [-1.536, -0.959, -9.666], [-1.52, -6.199, -9.66], [-3.134, -9.004, -9.647], [-4.622, -0.911, -9.625], [-0.009, -8.908, -9.526], [1.551, -6.297, -7.836], [0.008, -3.57, -7.819], [-3.114, -3.597, -7.781], [-1.543, -0.894, -7.76], [-1.562, -6.267, -7.763], [-3.117, -8.981, -7.761], [-4.648, -0.899, -7.75], [-0.009, -8.946, -7.684], [0.008, -5.366, -7.219], [-1.546, -2.702, -7.196], [-3.123, -5.384, -7.188], [-4.663, -2.704, -7.176], [-3.093, -0.004, -7.147], [0.002, -0.011, -7.147], [-1.575, -8.049, -7.144], [1.558, -8.052, -7.147], [-1.562, -8.064, -5.26], [-3.114, -5.38, -5.285], [-4.66, -2.69, -5.277], [1.557, -8.062, -5.263], [0.004, -5.377, -5.299], [-1.552, -2.694, -5.286], [-3.103, -0.002, -5.26], [0.003, 0.001, -5.262], [-3.108, -8.965, -4.666], [1.55, -6.269, -4.675], [-0.001, -3.589, -4.684], [-0.002, -8.963, -4.676], [-1.553, -6.267, -4.684], [-3.106, -3.588, -4.684], [-4.656, -0.901, -4.673], [-1.551, -0.905, -4.675], [-3.106, -8.966, -2.781], [1.553, -6.276, -2.781], [0.0, -3.586, -2.781], [0.0, -8.966, -2.781], [-1.553, -6.276, -2.781], [-3.106, -3.586, -2.781], [-4.659, -0.897, -2.781], [-1.553, -0.897, -2.781], [-1.553, -8.069, -2.193], [-3.106, -5.38, -2.193], [-4.659, -2.69, -2.193], [1.553, -8.069, -2.193], [0.0, -5.38, -2.193], [-1.553, -2.69, -2.193], [-3.106, 0.0, -2.193], [0.0, 0.0, -2.193], [-1.553, -8.069, -0.294], [-3.106, -5.38, -0.294], [-4.659, -2.69, -0.294], [1.553, -8.069, -0.294], [0.0, -5.38, -0.294], [-1.553, -2.69, -0.294], [-3.106, 0.0, -0.294], [0.0, 0.0, -0.294], [-3.106, -8.966, 0.294], [1.553, -6.276, 0.294], [0.0, -3.586, 0.294], [0.0, -8.966, 0.294], [-1.553, -6.276, 0.294], [-3.106, -3.586, 0.294], [-4.659, -0.897, 0.294], [-1.553, -0.897, 0.294], [-3.106, -8.966, 2.193], [1.553, -6.276, 2.193], [0.0, -3.586, 2.193], [0.0, -8.966, 2.193], [-1.553, -6.276, 2.193], [-3.106, -3.586, 2.193], [-4.659, -0.897, 2.193], [-1.553, -0.897, 2.193], [-1.553, -8.069, 2.781], [-3.106, -5.38, 2.781], [-4.659, -2.69, 2.781], [1.553, -8.069, 2.781], [0.0, -5.38, 2.781], [-1.553, -2.69, 2.781], [-3.106, 0.0, 2.781], [0.0, 0.0, 2.781], [-1.553, -8.068, 4.68], [-3.109, -5.379, 4.68], [-4.662, -2.689, 4.679], [1.553, -8.067, 4.675], [-0.002, -5.379, 4.674], [-1.555, -2.689, 4.675], [-3.105, 0.001, 4.677], [-0.0, 0.002, 4.678], [-3.109, -8.963, 5.274], [1.547, -6.276, 5.276], [-0.005, -3.589, 5.275], [0.003, -8.965, 5.274], [-1.553, -6.273, 5.275], [-3.107, -3.585, 5.276], [-4.659, -0.895, 5.273], [-1.553, -0.899, 5.273], [-0.011, -3.592, 7.169], [-3.11, -3.584, 7.172], [-4.658, -0.893, 7.171], [-1.55, -0.9, 7.168], [1.54, -6.277, 7.173], [-1.555, -6.273, 7.171], [-3.111, -8.961, 7.172], [0.008, -8.964, 7.171], [-4.672, -2.694, 7.754], [-3.117, -5.382, 7.757], [-3.108, -10.756, 7.758], [-1.548, -8.068, 7.754], [0.009, -10.758, 7.766], [-1.554, -2.689, 7.783], [1.552, -8.061, 7.782], [-0.006, -5.376, 7.791], [-4.692, -2.694, 9.644], [-3.13, -5.383, 9.645], [-1.544, -8.067, 9.641], [-3.106, -10.749, 9.661], [0.01, -10.753, 9.66], [-1.57, -2.681, 9.686], [-0.014, -5.367, 9.704], [1.564, -8.05, 9.705], [-4.654, -0.899, 10.242], [-3.15, -3.591, 10.26], [-3.069, -8.95, 10.276], [-1.59, -6.285, 10.28], [-0.0, -8.973, 10.304], [-1.545, -0.893, 10.344], [-0.017, -3.57, 10.384], [1.558, -6.241, 10.368], [1.602, -8.243, 12.343], [-2.729, -10.42, 12.402], [-0.254, -6.063, 12.41], [-3.992, -1.762, 12.486], [-2.131, -3.912, 12.485], [-4.599, -4.352, 12.597], [-0.282, -2.187, 12.637], [-2.7, -6.545, 12.616], [-0.855, -8.69, 12.64], [-2.12, -0.071, 12.658], [-2.746, -8.476, 13.018], [1.632, -6.288, 12.982], [-0.238, -4.106, 13.073], [-0.883, -10.592, 13.152], [-2.126, -1.967, 13.177], [2.202, -9.626, 13.757], [0.362, -7.47, 13.743], [-1.497, -5.329, 13.773], [-5.262, -1.024, 13.814], [-3.389, -3.177, 13.804], [-5.268, -3.007, 14.655], [-3.384, -5.162, 14.631], [-1.516, -7.327, 14.657], [-0.924, -0.868, 14.696], [0.329, -9.479, 14.678], [-3.992, -7.692, 14.73], [0.358, -5.537, 14.76], [-2.144, -9.836, 14.778], [-1.517, -3.382, 14.81], [-3.386, -1.23, 14.825], [2.152, -9.704, 15.589], [0.307, -7.567, 15.569], [-5.305, -1.098, 15.626], [-1.562, -5.418, 15.583], [-3.437, -3.261, 15.614], [-2.209, -0.107, 16.161], [-0.962, -8.726, 16.14], [-0.342, -2.269, 16.155], [-2.822, -6.58, 16.117], [-4.687, -4.428, 16.126], [-2.891, -8.6, 16.911], [1.469, -6.46, 16.889], [-4.136, 0.007, 16.939], [-0.398, -4.305, 16.913], [-2.267, -2.149, 16.947], [-4.73, -2.516, 17.169], [-0.386, -0.356, 17.169], [-2.862, -4.67, 17.143], [0.86, -8.975, 17.154], [-0.994, -6.829, 17.132], [-2.318, -0.246, 17.96], [-1.078, -8.867, 17.942], [-0.445, -2.393, 17.953], [-2.931, -6.714, 17.92], [-4.789, -4.558, 17.924], [-3.56, -1.409, 18.49], [-2.323, -10.026, 18.486], [-1.692, -3.554, 18.462], [2.03, -7.877, 18.458], [0.18, -5.719, 18.437], [1.954, -9.917, 19.298], [0.099, -7.774, 19.257], [-5.497, -1.291, 19.29], [-1.752, -5.597, 19.224], [-3.627, -3.445, 19.266], [0.126, -3.793, 19.472], [-1.742, -1.665, 19.514], [-4.211, -5.97, 19.449], [-0.505, -10.292, 19.518], [-2.367, -8.127, 19.474], [-3.669, -1.542, 20.291], [-2.45, -10.17, 20.287], [-1.787, -3.683, 20.259], [1.912, -8.008, 20.258], [0.076, -5.856, 20.214], [-4.933, -2.683, 20.828], [-0.596, -0.575, 20.91], [-3.029, -4.864, 20.745], [0.668, -9.188, 20.83], [-1.194, -7.024, 20.751], [-2.473, -0.494, 21.722], [-1.253, -9.073, 21.605], [-0.647, -2.594, 21.696], [-3.132, -6.886, 21.59], [1.247, -4.715, 21.537]]}}, {"contact_face": "(001)", "contact_strains_percent": [1.5, -0.7], "area_angstrom2": 75.2, "formula": "Al81B61N81Ni63", "electron_barrier_eV": 3.13, "hole_barrier_eV": 2.47, "interface_energy_J_per_m2": 2.15, "rough_electron_barrier_at_the_opposite_face_eV": 2.4, "k_mesh": [4, 4, 1], "largest_force_eV_per_angstrom": 0.04, "relaxation_settled": true, "thickest_mixed_layer_angstrom": 0.0, "contact_atoms": 124, "contact_atoms_over_3.6_angstrom_from_the_semiconductors": 85, "structure_from_the_learned_potential": {"lattice_angstrom": [[-1.553, 8.069, 0.0], [-9.318, 0.0, 0.0], [-1.311, 0.367, 36.226]], "species": ["Ni", "Ni", "B", "B", "B", "Ni", "Ni", "B", "Ni", "B", "Ni", "B", "B", "Ni", "Ni", "Ni", "Ni", "Ni", "Ni", "Ni", "B", "Ni", "B", "B", "B", "B", "B", "B", "Ni", "Ni", "Ni", "Ni", "Ni", "Ni", "B", "B", "B", "B", "B", "N", "N", "N", "N", "N", "N", "N", "N", "N", "Al", "Al", "Al", "Al", "Al", "Al", "Al", "Al", "Al", "N", "N", "N", "N", "N", "N", "N", "N", "N", "Al", "Al", "Al", "Al", "Al", "Al", "Al", "Al", "Al", "N", "N", "N", "N", "N", "N", "N", "N", "N", "Al", "Al", "Al", "Al", "Al", "Al", "Al", "Al", "Al", "N", "N", "N", "N", "N", "N", "N", "N", "N", "Al", "Al", "Al", "Al", "Al", "Al", "Al", "Al", "Al", "N", "N", "N", "N", "N", "N", "N", "N", "N", "Al", "Al", "Al", "Al", "Al", "Al", "Al", "Al", "Al", "N", "N", "N", "N", "N", "N", "N", "N", "N", "Al", "Al", "Al", "Al", "Al", "Al", "Al", "Al", "Al", "N", "N", "N", "N", "N", "N", "N", "N", "N", "Al", "Al", "Al", "Al", "Al", "Al", "Al", "Al", "Al", "N", "N", "N", "N", "N", "N", "N", "N", "N", "Al", "Al", "Al", "Al", "Al", "Al", "Al", "Al", "Al", "N", "N", "N", "N", "N", "N", "N", "N", "N", "Al", "Al", "Al", "Al", "Al", "Al", "Al", "Al", "Al", "Ni", "B", "B", "B", "B", "B", "B", "B", "Ni", "Ni", "Ni", "Ni", "Ni", "Ni", "Ni", "B", "B", "B", "B", "B", "B", "B", "Ni", "Ni", "Ni", "Ni", "Ni", "Ni", "Ni", "Ni", "Ni", "Ni", "Ni", "Ni", "B", "Ni", "B", "Ni", "B", "B", "B", "B", "B", "B", "B", "B", "B", "B", "B", "B", "Ni", "Ni", "Ni", "Ni", "Ni", "Ni", "Ni", "B", "B", "B", "B", "B", "B", "B", "Ni", "Ni", "Ni", "Ni", "Ni", "Ni", "Ni", "B", "B", "B", "B", "B", "B", "B", "Ni", "Ni", "Ni", "Ni", "Ni", "Ni", "Ni"], "cartesian_positions_angstrom": [[-8.695, 7.384, -14.834], [-8.913, 1.659, -14.829], [-5.464, 0.621, -14.814], [-1.487, 7.566, -14.808], [-7.247, 2.961, -14.8], [-6.903, 5.064, -14.79], [-1.352, 3.958, -14.784], [-9.022, 5.269, -14.791], [-5.109, 2.744, -14.78], [-3.476, 4.08, -14.78], [-3.096, 6.22, -14.772], [-1.702, 1.814, -14.779], [-5.236, 6.372, -14.769], [-3.336, 0.459, -14.756], [-4.749, 4.879, -13.45], [-6.795, 1.45, -13.433], [-6.552, 7.189, -13.425], [-1.261, 0.278, -13.36], [-2.996, 2.661, -13.338], [-8.602, 3.839, -13.318], [-8.527, 0.101, -13.322], [-10.287, 5.964, -13.296], [-0.972, 2.497, -13.281], [-2.664, 4.709, -13.272], [-4.706, 1.198, -13.271], [-8.2, 5.861, -13.262], [-6.447, 3.535, -13.258], [-4.481, 6.99, -13.228], [-8.889, 1.698, -12.201], [-8.691, 7.445, -12.177], [-3.083, 6.205, -12.094], [-3.348, 0.475, -12.04], [-6.867, 5.012, -12.026], [-5.209, 2.593, -11.985], [-5.55, 0.499, -11.759], [-1.578, 7.698, -11.75], [-7.347, 2.948, -11.748], [-1.706, 2.287, -11.743], [-8.963, 5.408, -11.714], [-6.13, 0.052, -10.39], [-1.595, 2.632, -10.332], [-7.771, 2.65, -10.325], [-9.3, 5.309, -10.293], [-10.853, 8.007, -10.275], [-3.11, 5.425, -10.266], [-6.252, 5.382, -10.194], [-3.094, 0.027, -10.137], [-4.673, 2.737, -10.119], [-1.618, 4.482, -9.752], [-4.662, 4.533, -9.716], [-9.274, 7.145, -9.697], [-6.154, 7.143, -9.679], [-9.345, 1.758, -9.667], [-6.182, 1.823, -9.623], [-3.144, 7.159, -9.621], [-3.171, 1.792, -9.615], [-7.733, 4.465, -9.615], [-1.545, 4.468, -7.844], [-9.293, 7.166, -7.833], [-9.318, 1.785, -7.814], [-6.224, 7.178, -7.776], [-4.658, 4.507, -7.776], [-6.237, 1.778, -7.76], [-7.778, 4.455, -7.758], [-3.091, 7.179, -7.744], [-3.102, 1.812, -7.738], [-3.103, 5.373, -7.181], [-9.327, 5.366, -7.18], [-4.665, 2.714, -7.175], [-6.209, 5.382, -7.173], [-3.108, 0.006, -7.165], [-10.86, 8.06, -7.169], [-1.556, 2.696, -7.163], [-7.756, 8.061, -7.149], [-7.774, 2.677, -7.14], [-7.769, 8.065, -5.272], [-7.772, 2.685, -5.268], [-9.324, 5.382, -5.294], [-4.66, 8.067, -5.275], [-4.666, 2.691, -5.281], [-6.216, 5.38, -5.28], [0.012, 0.001, -5.288], [-1.544, 2.692, -5.281], [-3.097, 5.374, -5.285], [-9.317, 7.17, -4.667], [-9.319, 1.79, -4.664], [-1.553, 4.483, -4.669], [-6.21, 7.17, -4.671], [-6.211, 1.793, -4.67], [-7.767, 4.485, -4.675], [-3.104, 7.17, -4.681], [-3.109, 1.794, -4.68], [-4.659, 4.484, -4.678], [-9.318, 7.173, -2.781], [-9.318, 1.793, -2.781], [-1.553, 4.483, -2.781], [-6.212, 7.173, -2.781], [-6.212, 1.793, -2.781], [-7.765, 4.483, -2.781], [-3.106, 7.173, -2.781], [-3.106, 1.793, -2.781], [-4.659, 4.483, -2.781], [-7.765, 8.069, -2.193], [-7.765, 2.69, -2.193], [-9.318, 5.38, -2.193], [-4.659, 8.069, -2.193], [-4.659, 2.69, -2.193], [-6.212, 5.38, -2.193], [0.0, 0.0, -2.193], [-1.553, 2.69, -2.193], [-3.106, 5.38, -2.193], [-7.765, 8.069, -0.294], [-7.765, 2.69, -0.294], [-9.318, 5.38, -0.294], [-4.659, 8.069, -0.294], [-4.659, 2.69, -0.294], [-6.212, 5.38, -0.294], [0.0, 0.0, -0.294], [-1.553, 2.69, -0.294], [-3.106, 5.38, -0.294], [-9.318, 7.173, 0.294], [-9.318, 1.793, 0.294], [-1.553, 4.483, 0.294], [-6.212, 7.173, 0.294], [-6.212, 1.793, 0.294], [-7.765, 4.483, 0.294], [-3.106, 7.173, 0.294], [-3.106, 1.793, 0.294], [-4.659, 4.483, 0.294], [-9.318, 7.173, 2.193], [-9.318, 1.793, 2.193], [-1.553, 4.483, 2.193], [-6.212, 7.173, 2.193], [-6.212, 1.793, 2.193], [-7.765, 4.483, 2.193], [-3.106, 7.173, 2.193], [-3.106, 1.793, 2.193], [-4.659, 4.483, 2.193], [-7.765, 8.069, 2.781], [-7.765, 2.69, 2.781], [-9.318, 5.38, 2.781], [-4.659, 8.069, 2.781], [-4.659, 2.69, 2.781], [-6.212, 5.38, 2.781], [0.0, 0.0, 2.781], [-1.553, 2.69, 2.781], [-3.106, 5.38, 2.781], [-7.762, 8.066, 4.687], [-7.766, 2.689, 4.687], [-9.318, 5.38, 4.687], [-4.66, 8.072, 4.685], [-4.657, 2.692, 4.687], [-6.21, 5.378, 4.694], [-0.001, 0.001, 4.683], [-1.554, 2.691, 4.682], [-3.108, 5.382, 4.687], [-9.32, 7.175, 5.264], [-9.323, 1.794, 5.267], [-1.556, 4.482, 5.264], [-6.208, 7.174, 5.27], [-6.21, 1.792, 5.26], [-7.766, 4.482, 5.265], [-3.107, 7.177, 5.266], [-3.103, 1.795, 5.269], [-4.654, 4.482, 5.273], [-6.207, 1.789, 7.163], [-1.558, 4.489, 7.167], [-3.106, 7.185, 7.171], [-9.323, 7.174, 7.171], [-9.329, 1.797, 7.174], [-3.1, 1.798, 7.174], [-7.764, 4.478, 7.181], [-6.204, 7.173, 7.189], [-4.652, 4.482, 7.195], [-7.764, 2.671, 7.734], [-6.212, 5.376, 7.731], [-9.327, 5.38, 7.737], [-7.769, 8.069, 7.741], [-4.656, 2.675, 7.753], [-3.094, 5.402, 7.753], [-0.004, 0.007, 7.756], [-3.094, 0.014, 7.766], [-1.558, 2.705, 7.768], [-7.771, 2.641, 9.644], [-7.777, 8.055, 9.651], [-9.332, 5.383, 9.654], [-6.216, 5.365, 9.66], [-4.66, 2.667, 9.666], [-3.092, 5.434, 9.671], [-0.004, 0.017, 9.68], [-3.098, 0.033, 9.686], [-1.56, 2.733, 9.694], [-4.581, 4.448, 10.184], [-7.836, 4.415, 10.206], [-6.209, 7.226, 10.232], [-9.328, 7.176, 10.257], [-9.337, 1.812, 10.275], [-6.217, 1.767, 10.309], [-1.568, 4.536, 10.332], [-3.109, 1.816, 10.339], [-3.116, 7.217, 10.347], [-6.191, 5.271, 11.655], [-8.641, 3.271, 12.526], [-1.129, 5.575, 12.526], [-6.831, 0.962, 12.523], [-6.594, 6.914, 12.533], [-4.735, 4.385, 12.539], [-2.827, 7.872, 12.546], [-3.051, 2.122, 12.553], [-0.905, 1.945, 12.652], [-4.721, 0.86, 12.663], [-10.001, 7.686, 12.652], [-2.685, 4.24, 12.665], [-8.368, 5.394, 12.661], [-6.478, 3.016, 12.68], [-4.418, 6.615, 12.736], [-7.774, 3.935, 13.984], [-0.452, 0.472, 13.996], [-2.224, 2.772, 14.014], [-9.57, 6.231, 14.008], [-3.972, 5.091, 14.034], [-5.76, 7.448, 14.042], [-6.001, 1.625, 14.045], [-7.885, 7.57, 14.041], [-4.333, 2.958, 14.057], [-8.117, 1.785, 14.054], [-2.566, 0.67, 14.064], [-6.105, 5.283, 14.062], [-9.897, 4.081, 14.077], [-2.334, 6.404, 14.083], [-8.212, 5.453, 15.509], [-6.44, 3.158, 15.515], [-9.984, 7.758, 15.52], [-4.439, 6.616, 15.527], [-0.884, 1.989, 15.526], [-8.554, 3.315, 15.51], [-2.663, 4.296, 15.537], [-6.563, 6.776, 15.519], [-4.661, 0.852, 15.544], [-4.793, 4.478, 15.521], [-2.787, 7.934, 15.521], [-3.008, 2.166, 15.529], [-10.333, 5.618, 15.525], [-6.788, 1.009, 15.528], [-5.989, 1.641, 17.004], [-7.76, 3.944, 16.993], [-9.533, 6.249, 16.996], [-2.214, 2.789, 17.004], [-0.437, 0.487, 16.998], [-3.993, 5.096, 17.002], [-5.767, 7.397, 17.004], [-4.341, 2.964, 17.0], [-6.114, 5.266, 17.002], [-7.887, 7.568, 16.997], [-9.88, 4.112, 16.994], [-8.107, 1.81, 16.996], [-2.342, 6.422, 16.996], [-2.562, 0.654, 17.0], [-6.776, 1.014, 18.481], [-8.549, 3.325, 18.474], [-10.326, 5.63, 18.473], [-3.01, 2.17, 18.48], [-2.788, 7.938, 18.474], [-4.783, 4.474, 18.483], [-6.553, 6.777, 18.487], [-9.977, 7.768, 18.476], [-0.883, 2.007, 18.476], [-2.658, 4.31, 18.481], [-4.652, 0.844, 18.481], [-4.433, 6.614, 18.482], [-6.427, 3.153, 18.482], [-8.202, 5.46, 18.478], [-5.973, 1.627, 19.959], [-7.758, 3.942, 19.958], [-9.534, 6.248, 19.956], [-2.22, 2.795, 19.956], [-0.444, 0.495, 19.948], [-3.989, 5.096, 19.963], [-5.755, 7.394, 19.977], [-4.332, 2.951, 19.969], [-6.108, 5.258, 19.962], [-7.875, 7.561, 19.962], [-9.885, 4.124, 19.954], [-8.106, 1.814, 19.957], [-2.344, 6.421, 19.951], [-2.568, 0.65, 19.968]]}, "structure_relaxed_in_r2scan": {"lattice_angstrom": [[-1.553, 8.069, 0.0], [-9.318, 0.0, 0.0], [-1.28, 0.402, 36.227]], "species": ["Ni", "Ni", "B", "B", "B", "Ni", "Ni", "B", "Ni", "B", "Ni", "B", "B", "Ni", "Ni", "Ni", "Ni", "Ni", "Ni", "Ni", "B", "Ni", "B", "B", "B", "B", "B", "B", "Ni", "Ni", "Ni", "Ni", "Ni", "Ni", "B", "B", "B", "B", "B", "N", "N", "N", "N", "N", "N", "N", "N", "N", "Al", "Al", "Al", "Al", "Al", "Al", "Al", "Al", "Al", "N", "N", "N", "N", "N", "N", "N", "N", "N", "Al", "Al", "Al", "Al", "Al", "Al", "Al", "Al", "Al", "N", "N", "N", "N", "N", "N", "N", "N", "N", "Al", "Al", "Al", "Al", "Al", "Al", "Al", "Al", "Al", "N", "N", "N", "N", "N", "N", "N", "N", "N", "Al", "Al", "Al", "Al", "Al", "Al", "Al", "Al", "Al", "N", "N", "N", "N", "N", "N", "N", "N", "N", "Al", "Al", "Al", "Al", "Al", "Al", "Al", "Al", "Al", "N", "N", "N", "N", "N", "N", "N", "N", "N", "Al", "Al", "Al", "Al", "Al", "Al", "Al", "Al", "Al", "N", "N", "N", "N", "N", "N", "N", "N", "N", "Al", "Al", "Al", "Al", "Al", "Al", "Al", "Al", "Al", "N", "N", "N", "N", "N", "N", "N", "N", "N", "Al", "Al", "Al", "Al", "Al", "Al", "Al", "Al", "Al", "N", "N", "N", "N", "N", "N", "N", "N", "N", "Al", "Al", "Al", "Al", "Al", "Al", "Al", "Al", "Al", "Ni", "B", "B", "B", "B", "B", "B", "B", "Ni", "Ni", "Ni", "Ni", "Ni", "Ni", "Ni", "B", "B", "B", "B", "B", "B", "B", "Ni", "Ni", "Ni", "Ni", "Ni", "Ni", "Ni", "Ni", "Ni", "Ni", "Ni", "Ni", "B", "Ni", "B", "Ni", "B", "B", "B", "B", "B", "B", "B", "B", "B", "B", "B", "B", "Ni", "Ni", "Ni", "Ni", "Ni", "Ni", "Ni", "B", "B", "B", "B", "B", "B", "B", "Ni", "Ni", "Ni", "Ni", "Ni", "Ni", "Ni", "B", "B", "B", "B", "B", "B", "B", "Ni", "Ni", "Ni", "Ni", "Ni", "Ni", "Ni"], "cartesian_positions_angstrom": [[-8.718, 7.34, -14.821], [-8.935, 1.608, -14.831], [-5.494, 0.583, -14.812], [-1.516, 7.51, -14.806], [-7.279, 2.914, -14.779], [-6.94, 5.017, -14.783], [-1.386, 3.915, -14.791], [-9.056, 5.217, -14.79], [-5.149, 2.691, -14.783], [-3.503, 4.016, -14.791], [-3.126, 6.166, -14.769], [-1.738, 1.762, -14.777], [-5.276, 6.318, -14.773], [-3.363, 0.406, -14.758], [-4.771, 4.819, -13.474], [-6.802, 1.407, -13.39], [-6.585, 7.156, -13.428], [-1.29, 0.211, -13.372], [-3.01, 2.614, -13.324], [-8.636, 3.822, -13.281], [-8.543, 0.04, -13.322], [-10.313, 5.929, -13.309], [-1.008, 2.468, -13.306], [-2.689, 4.66, -13.28], [-4.717, 1.176, -13.279], [-8.208, 5.836, -13.259], [-6.475, 3.493, -13.247], [-4.511, 6.929, -13.24], [-8.933, 1.662, -12.284], [-8.708, 7.406, -12.18], [-3.12, 6.151, -12.085], [-3.42, 0.379, -12.045], [-6.867, 4.98, -12.029], [-5.211, 2.573, -11.987], [-5.557, 0.473, -11.749], [-1.592, 7.7, -11.741], [-7.389, 2.91, -11.723], [-1.61, 2.362, -11.742], [-8.956, 5.399, -11.704], [-6.132, 0.053, -10.358], [-1.587, 2.656, -10.326], [-7.741, 2.672, -10.26], [-9.3, 5.305, -10.272], [-10.859, 8.004, -10.254], [-3.12, 5.441, -10.228], [-6.258, 5.386, -10.158], [-3.104, 0.045, -10.117], [-4.678, 2.741, -10.094], [-1.62, 4.501, -9.74], [-4.671, 4.536, -9.711], [-9.27, 7.148, -9.701], [-6.158, 7.148, -9.674], [-9.318, 1.766, -9.691], [-6.174, 1.824, -9.61], [-3.148, 7.18, -9.621], [-3.172, 1.809, -9.626], [-7.728, 4.468, -9.602], [-1.545, 4.474, -7.823], [-9.292, 7.168, -7.814], [-9.316, 1.788, -7.809], [-6.221, 7.185, -7.754], [-4.656, 4.51, -7.753], [-6.231, 1.78, -7.732], [-7.779, 4.462, -7.728], [-3.092, 7.187, -7.729], [-3.094, 1.819, -7.73], [-3.103, 5.38, -7.186], [-9.327, 5.371, -7.177], [-4.66, 2.718, -7.183], [-6.207, 5.387, -7.178], [-3.107, 0.014, -7.173], [-10.858, 8.066, -7.176], [-1.548, 2.698, -7.169], [-7.754, 8.063, -7.148], [-7.773, 2.679, -7.144], [-7.768, 8.067, -5.262], [-7.771, 2.688, -5.261], [-9.324, 5.386, -5.282], [-4.658, 8.073, -5.269], [-4.662, 2.693, -5.274], [-6.215, 5.383, -5.271], [0.012, 0.005, -5.281], [-1.541, 2.695, -5.275], [-3.096, 5.379, -5.278], [-9.316, 7.173, -4.671], [-9.318, 1.793, -4.669], [-1.553, 4.486, -4.675], [-6.208, 7.172, -4.677], [-6.209, 1.795, -4.676], [-7.765, 4.488, -4.681], [-3.104, 7.173, -4.688], [-3.107, 1.797, -4.685], [-4.658, 4.486, -4.686], [-9.318, 7.173, -2.781], [-9.318, 1.793, -2.781], [-1.553, 4.483, -2.781], [-6.212, 7.173, -2.781], [-6.212, 1.793, -2.781], [-7.765, 4.483, -2.781], [-3.106, 7.173, -2.781], [-3.106, 1.793, -2.781], [-4.659, 4.483, -2.781], [-7.765, 8.069, -2.193], [-7.765, 2.69, -2.193], [-9.318, 5.38, -2.193], [-4.659, 8.069, -2.193], [-4.659, 2.69, -2.193], [-6.212, 5.38, -2.193], [0.0, 0.0, -2.193], [-1.553, 2.69, -2.193], [-3.106, 5.38, -2.193], [-7.765, 8.069, -0.294], [-7.765, 2.69, -0.294], [-9.318, 5.38, -0.294], [-4.659, 8.069, -0.294], [-4.659, 2.69, -0.294], [-6.212, 5.38, -0.294], [0.0, 0.0, -0.294], [-1.553, 2.69, -0.294], [-3.106, 5.38, -0.294], [-9.318, 7.173, 0.294], [-9.318, 1.793, 0.294], [-1.553, 4.483, 0.294], [-6.212, 7.173, 0.294], [-6.212, 1.793, 0.294], [-7.765, 4.483, 0.294], [-3.106, 7.173, 0.294], [-3.106, 1.793, 0.294], [-4.659, 4.483, 0.294], [-9.318, 7.173, 2.193], [-9.318, 1.793, 2.193], [-1.553, 4.483, 2.193], [-6.212, 7.173, 2.193], [-6.212, 1.793, 2.193], [-7.765, 4.483, 2.193], [-3.106, 7.173, 2.193], [-3.106, 1.793, 2.193], [-4.659, 4.483, 2.193], [-7.765, 8.069, 2.781], [-7.765, 2.69, 2.781], [-9.318, 5.38, 2.781], [-4.659, 8.069, 2.781], [-4.659, 2.69, 2.781], [-6.212, 5.38, 2.781], [0.0, 0.0, 2.781], [-1.553, 2.69, 2.781], [-3.106, 5.38, 2.781], [-7.762, 8.069, 4.679], [-7.766, 2.692, 4.678], [-9.317, 5.383, 4.678], [-4.66, 8.075, 4.678], [-4.657, 2.694, 4.679], [-6.209, 5.381, 4.684], [-0.001, 0.005, 4.675], [-1.554, 2.696, 4.674], [-3.108, 5.386, 4.68], [-9.321, 7.179, 5.268], [-9.323, 1.798, 5.271], [-1.556, 4.487, 5.269], [-6.207, 7.176, 5.276], [-6.209, 1.795, 5.265], [-7.765, 4.485, 5.271], [-3.106, 7.181, 5.274], [-3.102, 1.798, 5.275], [-4.655, 4.485, 5.28], [-6.207, 1.79, 7.157], [-1.559, 4.495, 7.162], [-3.106, 7.192, 7.169], [-9.324, 7.183, 7.164], [-9.329, 1.805, 7.166], [-3.1, 1.802, 7.171], [-7.766, 4.485, 7.172], [-6.204, 7.175, 7.181], [-4.651, 4.486, 7.187], [-7.764, 2.678, 7.744], [-6.212, 5.378, 7.755], [-9.327, 5.389, 7.748], [-7.769, 8.07, 7.754], [-4.658, 2.678, 7.767], [-3.096, 5.408, 7.768], [-0.004, 0.018, 7.773], [-3.097, 0.018, 7.782], [-1.557, 2.712, 7.782], [-7.768, 2.65, 9.631], [-7.774, 8.058, 9.646], [-9.334, 5.395, 9.642], [-6.216, 5.362, 9.654], [-4.666, 2.663, 9.663], [-3.097, 5.442, 9.668], [-0.006, 0.036, 9.676], [-3.104, 0.039, 9.685], [-1.564, 2.747, 9.685], [-4.579, 4.444, 10.194], [-7.851, 4.415, 10.23], [-6.213, 7.228, 10.243], [-9.328, 7.187, 10.282], [-9.334, 1.838, 10.309], [-6.228, 1.769, 10.316], [-1.569, 4.55, 10.342], [-3.106, 1.826, 10.352], [-3.116, 7.234, 10.356], [-6.182, 5.275, 11.642], [-8.624, 3.248, 12.494], [-1.115, 5.532, 12.514], [-6.819, 0.944, 12.517], [-6.591, 6.898, 12.536], [-4.754, 4.359, 12.552], [-2.829, 7.834, 12.54], [-3.053, 2.11, 12.542], [-0.892, 1.907, 12.696], [-4.724, 0.852, 12.703], [-9.989, 7.671, 12.691], [-2.684, 4.226, 12.703], [-8.371, 5.371, 12.679], [-6.483, 2.998, 12.704], [-4.421, 6.579, 12.775], [-7.797, 3.88, 13.984], [-0.47, 0.426, 14.008], [-2.237, 2.732, 14.019], [-9.582, 6.185, 14.019], [-3.985, 5.053, 14.044], [-5.772, 7.421, 14.048], [-6.014, 1.591, 14.06], [-7.885, 7.537, 14.05], [-4.34, 2.931, 14.074], [-8.114, 1.746, 14.057], [-2.574, 0.635, 14.066], [-6.127, 5.243, 14.068], [-9.895, 4.046, 14.071], [-2.335, 6.372, 14.078], [-8.221, 5.427, 15.519], [-6.446, 3.136, 15.53], [-9.984, 7.735, 15.529], [-4.432, 6.598, 15.536], [-0.878, 1.966, 15.53], [-8.562, 3.284, 15.521], [-2.66, 4.28, 15.538], [-6.565, 6.754, 15.527], [-4.656, 0.832, 15.561], [-4.796, 4.456, 15.532], [-2.787, 7.908, 15.536], [-3.004, 2.144, 15.542], [-10.338, 5.591, 15.537], [-6.79, 0.983, 15.542], [-5.992, 1.616, 17.009], [-7.769, 3.918, 16.999], [-9.542, 6.226, 17.003], [-2.218, 2.766, 17.012], [-0.445, 0.464, 17.008], [-4.004, 5.07, 17.006], [-5.776, 7.37, 17.006], [-4.351, 2.932, 17.01], [-6.129, 5.241, 17.007], [-7.898, 7.543, 17.012], [-9.886, 4.084, 17.002], [-8.112, 1.781, 17.013], [-2.351, 6.394, 17.001], [-2.571, 0.626, 17.006], [-6.772, 0.995, 18.489], [-8.556, 3.307, 18.487], [-10.327, 5.613, 18.482], [-3.01, 2.154, 18.489], [-2.79, 7.921, 18.481], [-4.785, 4.461, 18.488], [-6.551, 6.758, 18.493], [-9.974, 7.754, 18.483], [-0.877, 1.995, 18.476], [-2.655, 4.297, 18.467], [-4.649, 0.826, 18.478], [-4.434, 6.595, 18.476], [-6.43, 3.142, 18.475], [-8.204, 5.441, 18.48], [-5.981, 1.613, 19.956], [-7.771, 3.919, 19.966], [-9.541, 6.229, 19.96], [-2.221, 2.77, 19.954], [-0.447, 0.472, 19.95], [-3.989, 5.081, 19.953], [-5.762, 7.381, 19.972], [-4.352, 2.928, 19.966], [-6.126, 5.236, 19.97], [-7.889, 7.537, 19.968], [-9.895, 4.102, 19.962], [-8.116, 1.789, 19.962], [-2.354, 6.391, 19.942], [-2.577, 0.614, 19.969]]}}], "notes_on_the_results": {"notes": ["the search could add or remove atoms at the chemical potentials given, as if from a reservoir, and the interface energy includes what that gained; had the two crystals been their only source, with pure elements left over, the same cells would give 2.02 J/m², or less if those elements reacted in turn"]}, "run_times": ["structure search with the learned potential PET-MAD, 6 runs (123 to 286 atoms): 782 to 2,176 s each on 16 vCPUs (AMD EPYC).", "r²SCAN relaxation in our DFT code, 2 runs (260 to 286 atoms): 368 to 462 s each on 16 vCPUs (AMD EPYC).", "r²SCAN single point in our DFT code (260 atoms): 3,694 s on 16 vCPUs (AMD EPYC).", "r²SCAN single point in our DFT code (286 atoms): 339 s on 16 vCPUs (AMD EPYC)."]}